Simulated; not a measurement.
{"formula": "CuAuIn2S4", "space_group": "Fmm2", "property": "point defect", "of": {"defect": "Sn on In's site"}, "method": {"name": "HSE06 supercell at one k-point, with the atoms held where r²SCAN left them after a search in PBEsol, and corrected for its size", "program": "VASP 6.6.1, with our DFT code for the band gap and the permittivities, our DFT code for the step to the valence-band top, and pydefect 0.10.1 for the correction", "known_error": "Twenty donors' levels were 0.13 eV from measured ones on average, but the eight deeper than 0.1 eV were 0.3 off and the worst 1.2. Any check of this hybrid's levels against measurement, here or in the notes, used r²SCAN's step from the supercell's highest filled level to the valence-band top. None was repeated with the hybrid's own step, which is used here. That step is calculated in our DFT code, and is taken to be the same in VASP."}, "notes": ["Charges from +1 to −1 were calculated, in a supercell of 48 atoms whose images lie 10.6 Å apart. There, at one mean-value k-point, away from Γ, VASP relaxed eleven defect structures with PBEsol, and then, with r²SCAN, the best at each charge that the defect held. A relaxation stops, often at its first step in the second functional, once it is predicted to gain under 4 meV more in the first or 8 meV in the second, and that gain is counted. One that runs out of steps may have up to 50 meV left. The size correction (after Kumagai and Oba) uses a static permittivity of 10.2 to 12.8 by axis.", "Only the nearest neighbours are listed, so longer bonds may be left out.", "The remaining notes are on the crystal's structure and ground state.", "r²SCAN puts Cu's and Ag's filled d levels too high, so such a compound's gap is typically 0.6 to 1.1 eV too narrow, and can close."], "caution": "Some of these results are doubtful; see the notes after them.", "values": {"host_band_gap_eV": 1.75, "stable_charges": [1, 0, -1], "transition_levels": [{"charges": "+1/0", "above_valence_band_eV": 1.42, "below_conduction_band_eV": 0.34}, {"charges": "0/-1", "above_valence_band_eV": 1.52, "below_conduction_band_eV": 0.23}]}, "structure": {"cell": {"a": 7.994, "b": 7.987, "c": 11.441}, "sites": [["Cu", "4a", 0, 0, 0], ["Au", "4a", 0, 0, 0.4008], ["In", "8b", 0.25, 0.25, 0.2263], ["S", "8c", 0, 0.2469, 0.0972], ["S", "8d", 0.2151, 0, 0.8612]], "relaxed_in": "r²SCAN", "starting_structure": "a calculated one from the Alexandria database"}, "ground_state": {"method": "r²SCAN", "program": "our DFT code", "energy_above_hull_meV_per_atom": 51, "magnetic_order": "none"}, "notes_on_the_results": {"notes": ["VASP then ran HSE06 on three of the defect's structures and on the perfect cell, with the atoms held. Those are the states that were stable in r²SCAN or might become so, and the hybrid hasn't tested any other charge. The valence-band top is the perfect cell's highest level, moved by HSE06's own step from its k-point to the true top, and the gap of 1.8 eV is HSE06's by our DFT code. These values leave out spin–orbit coupling, which hardly changes the ground state's gap. The step from the perfect cell's highest filled level to the valence-band top is 0.11 eV, by two HSE06 runs in our DFT code on r²SCAN's structures: the perfect supercell at its one k-point, and the crystal's own cell on a k-mesh. Having only one k-point shifts that level, usually downwards through the exact exchange, and counting the step from it cancels that error.", "As the Fermi level rises through the gap, the defect's charge goes from +1 to 0, then −1. (+1/0) lies 1.42 eV above the valence-band top and 0.34 eV below the conduction-band bottom. (0/−1) lies 1.52 eV above the valence-band top and 0.23 eV below the conduction-band bottom.", "Counting from the valence-band top, the study from r²SCAN's energies, in the same gap, has (+1/0) at 1.36 eV; (0/−1) at 1.55 eV.", "At a charge of +1, it has 4 S at 2.45 to 2.50 Å, where In had 4 S at 2.49 to 2.54 Å. At a charge of 0, with one unpaired electron and 84% of the atoms' spin on one Sn and four S, it has 4 S at 2.58 to 2.67 Å, where In had 4 S at 2.49 to 2.54 Å. At a charge of −1, it has 4 S at 2.72 to 2.82 Å, where In had 4 S at 2.49 to 2.54 Å.", "The charge 0 is stable by only 0.05 eV, which is within this method's error, so it may not be stable at all."]}, "run_times": {"this_property": ["Our DFT code, r²SCAN single point (8 atoms, 4×4×4 k-mesh): 11 s on 4 vCPUs (Intel Xeon).", "Our DFT code, HSE06 single point with band energies (8 atoms, 75 k-points, bands at 1 k-point): 56 s on 16 vCPUs (Intel Xeon).", "Our DFT code, r²SCAN single point with band energies (8 atoms, 5×5×5 k-mesh, bands at 4 k-points): 10 s on 4 vCPUs (Intel Xeon).", "Our DFT code, r²SCAN DFPT Γ-point phonons, permittivity and Born charges with their ground state (8 atoms, 128 k-points, 432-point k-mesh for the density and further k-points of its own for the field's response): 2.1 min on 16 vCPUs (Intel Xeon).", "pydefect, finite-size charge corrections, 12 runs: 2 to 6 s each on 4 vCPUs (AMD EPYC), summing to 35 s.", "Our DFT code, HSE06 single point of the perfect supercell for the step to the valence-band top (48 atoms, 1 k-point): 14 s on 16 vCPUs (Intel Xeon).", "Our DFT code, HSE06 single point with band edges for the step to the valence-band top (8 atoms, 125 k-points): 16 s on 16 vCPUs (Intel Xeon).", "Its runs, timed or not, include those on the perfect crystal, and the semilocal search for the defect's structures."]}}